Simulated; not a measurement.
{"formula": "Mn2CoPtN", "space_group": "P4/mmm", "property": "magnetic ground state among collinear orders", "method": {"name": "r²SCAN", "program": "dft", "known_error": "On metals of V to Ni other than oxides and halides in our tests, it told rightly whether a magnet has a net moment or is an antiferromagnet in 82 of 96, made strong magnets' net moments 14% too large on average, and gave moments to 13 of 22 that have no magnetic order. Its competing phases and elements may have used any of our builds. Put on one zero, their energies agreed within 0.13 meV per atom in nine of ten, but about one magnetic run in fifty ended in another state."}, "notes": ["The moments are spins alone, and a site's is that within a sphere whose radius is about 0.4 of its atom's shortest bond.", "The values with spin–orbit coupling rest on a further run, with no atom moved and the spins started along c. All the others leave it out.", "Plain r²SCAN's moments in the antiferromagnetic metals that we tested were about right where the measured ones are large, but 1 to 2 μB too high where those are about 2 μB or less. Plain r²SCAN also gives moments, small or large, to many metals that have no magnetic order.", "r²SCAN's large moments on Mn made several metals' volumes over 5% too large in our tests.", "r²SCAN puts the magnetic metals Cr, Fe and Co too low in energy beside many of their compounds, so this crystal's energy above the hull may be too high."], "caution": "Some of these results are doubtful; see the notes after them.", "structure": {"cell": {"a": 4.027, "c": 3.701}, "sites": [["Mn", "2e", 0, 0.5, 0.5], ["Co", "1a", 0, 0, 0], ["Pt", "1c", 0.5, 0.5, 0], ["N", "1b", 0, 0, 0.5]], "relaxed_in": "r²SCAN", "starting_structure": "a calculated one from the Alexandria database"}, "values": {"magnetic_order": "antiferromagnetic", "kind_of_order_is_decided_in_this_method": true, "net_moment_μB_per_formula_unit": 0.0, "site_moments_μB": {"Mn": [3.22, -3.22], "Co": [1.58, -1.58], "Pt": [0.03, -0.03], "N": [0.08, -0.08]}, "with_spin_orbit": {"sizes_of_spin_moments_μB": {"Mn": 3.21, "Co": 1.57}}, "without_it_on_the_same_k_points": {"sizes_of_spin_moments_μB": {"Mn": 3.22, "Co": 1.58}}, "list_of_orders": [{"order": "parallel spins", "energy_meV_per_magnetic_atom": 0}, {"order": "the ground state's order (spins opposed in half of the Co–Mn pairs at 2.73 Å, half of the Mn–Mn pairs at 2.86 Å, none at 3.68 Å, none of the Co–Co pairs at 3.68 Å and all of the bridged Mn–Mn pairs at 4.04 Å)", "energy_meV_per_magnetic_atom": 8.7}, {"order": "spins opposed in 1/4 of the Co–Mn pairs at 2.73 Å, half of the Mn–Mn pairs at 2.86 Å, none at 3.68 Å, none of the Co–Co pairs at 3.68 Å and half of the bridged Mn–Mn pairs at 4.04 Å", "energy_meV_per_magnetic_atom": 12.7}, {"order": "Co opposed to Mn (spins opposed in all of the Co–Mn pairs at 2.73 Å, none of the Mn–Mn pairs at 2.86 Å, none at 3.68 Å, none of the Co–Co pairs at 3.68 Å and none of the bridged Mn–Mn pairs at 4.04 Å)", "energy_meV_per_magnetic_atom": 113}, {"order": "spins opposed in half of the Co–Mn pairs at 2.73 Å, half of the Mn–Mn pairs at 2.86 Å, all at 3.68 Å, all of the Co–Co pairs at 3.68 Å and all of the bridged Mn–Mn pairs at 4.04 Å", "energy_meV_per_magnetic_atom": 157}]}, "ground_state": {"method": "r²SCAN", "program": "dft", "energy_above_hull_meV_per_atom": 65}, "notes_on_the_results": {"notes": ["By their coarse meshes of k-points, the list's energies can be several meV off.", "Spins are opposed in half of the Co–Mn pairs at 2.73 Å and in half of the Mn–Mn pairs at 2.85 Å. The spins form (110) layers 1.4 Å apart, two up and two down. The pairs that N bridges at over 140° are Co–N–Co at 3.70 Å (180°), all parallel; and Mn–N–Mn at 4.03 Å (180°), all opposed.", "This is the lowest state found from nine collinear starts. The list's distances and energies, per Mn or Co atom, are from rougher runs with fewer k-points, on the structure relaxed from parallel spins. With the two compared states relaxed and with the full k-points, this state lies 15.8 meV per Mn or Co atom below parallel spins. The list leaves out further states, from +37 up.", "In its magnetic order, a distortion strains the crystal by up to 0.2% and shifts atoms by up to 0.10 Å, which is averaged out in the structure that is given. Before that averaging, Mn has 2 N at 1.96 and 2.07 Å."]}}